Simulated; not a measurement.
{"formula": "MnInF4", "space_group": "P-1", "property": "band gap and magnetic moments under pressure", "method": {"name": "r²SCAN+U (U = 1.7 eV on Mn), from cells of slightly less and more volume with the shape and atoms relaxed, at 0 K", "program": "dft", "known_error": "In our tests of r²SCAN on nine mostly stiff crystals without moments, the gap's dE/d ln V was on average 1.0 eV from the measured one and its dE/dP 7 meV per GPa, though a soft crystal's error per GPa can be many times that, and those tests say nothing of a magnet's slopes."}, "notes": ["The remaining notes are on the crystal's structure and ground state.", "In our tests on five chlorides and bromides, the gap in r²SCAN with a U was up to 1.5 eV too narrow. We have tested no fluoride, whose gap may be several eV too narrow.", "r²SCAN+U can choose the wrong magnetic order, or give one to a crystal that really has none."], "caution": "Some of these results are doubtful; see the notes after them.", "structure": {"cell": {"a": 5.142, "b": 5.072, "c": 6.855, "alpha": 106.76, "beta": 111.11, "gamma": 99.29}, "sites": [["Mn", "1a", 0, 0, 0], ["Mn", "1e", 0.5, 0.5, 0], ["In", "2i", 0.1961, 0.7278, 0.4948], ["F", "2i", 0.0655, 0.0718, 0.7251], ["F", "2i", 0.1213, 0.6256, 0.8991], ["F", "2i", 0.4318, 0.2396, 0.1935], ["F", "2i", 0.4955, 0.7914, 0.3511]], "relaxed_in": "r²SCAN+U (U = 1.7 eV on Mn)", "starting_structure": "a calculated one from the Alexandria database"}, "values": {"gap_slope_with_pressure_meV_per_GPa": 30.4, "gap_slope_with_log_volume_eV": -2.68, "least_direct_gap_slope_with_log_volume_eV": null, "log_moment_slope_with_log_volume": 0.01, "hydrostatic_bulk_modulus_GPa": 88.1}, "ground_state": {"method": "r²SCAN+U", "program": "dft", "energy_above_hull_meV_per_atom": 54, "band_gap_eV": 2.4, "magnetic_order": "antiferromagnetic"}, "notes_on_the_results": {"notes": ["With 2% less and more volume (steps of 0.02 in ln V), and the shape and atoms relaxed, in the same magnetic order, the pressure changes by +1.96 and −1.57 GPa, which is a bulk modulus of 88.1 GPa. Each 1% of volume changes a by 0.39%, b by 0.11% and c by 0.45%, and the angles too.", "The r²SCAN+U gap changes by +50 meV when squeezed and by −57 meV when stretched, so dE/d ln V is −2.68 eV and dE/dP is 30.4 meV per GPa.", "The least direct gap changes by +57 meV when squeezed and by −67 meV when stretched. Those make no single slope. The squeezed side alone gives a dE/d ln V of −2.84 eV and the stretched side −3.36, and neither counts as a result.", "The integral of the spin density's size, which is 0.82 μB per atom, changes by −0.03% when squeezed and by +0.02% when stretched, so d ln m/d ln V is 0.01."]}, "run_times": {"this_property": ["r²SCAN+U relaxation in a fixed cell, 11 runs (24 atoms, 144 k-points, spin-polarised): from 41 s (5 steps) to 2.3 min (6 steps) on 16 vCPUs, summing to 14 min.", "r²SCAN+U single point with band energies, 3 runs (24 atoms, 144 k-points, spin-polarised): from 28 s to 32 s (both of those: bands at 58 k-points) on 16 vCPUs, summing to 89 s.", "Together these used 4.1 vCPU-hours."]}}